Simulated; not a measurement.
{"formula": "C7H3NO4Pb", "space_group": "P2_1/c", "property": "electric field gradients and quadrupole couplings", "method": {"name": "r²SCAN+rVV10", "program": "dft", "known_error": "In our tests on 74 crystals, 83 quadrupole couplings of various elements lay typically 10% from the measured ones, and within 25% four times in five, though small ones can be far off."}, "notes": ["The gradients are for atoms at rest. Vzz is the tensor's principal value of largest size. A coupling is the size of eQVzz/h, for the isotope's tabulated quadrupole moment Q (Stone, IAEA, INDC(NDS)-0833, 2021). A site's number counts its element's sites in the structure's order.", "Spin–orbit coupling is left out, which can move the gradients at and beside Pb. In our tests it moved some heavy elements' by next to nothing, and Bi's in Bi₂Se₃ by over half.", "We haven't compared a gradient at Pb with measurement, so the known error doesn't cover it.", "Our tests had no ²H, and no ¹⁴N in a molecule. Where water or a CH₃, NH₃ or NH₄ group turns, a measured coupling is an average, and can be far smaller.", "The remaining notes are on the crystal's structure and ground state.", "The gap in r²SCAN+rVV10 is typically 20 to 30% too narrow, by our tests."], "caution": "Some of these results are doubtful; see the notes after them.", "structure": {"cell": {"a": 11.535, "b": 4.436, "c": 14.106, "beta": 89.76}, "sites": [["Pb", "4e", 0.1066, 0.0257, 0.3588], ["C", "4e", 0.1123, 0.1556, 0.1237], ["C", "4e", 0.2223, 0.5241, 0.6326], ["C", "4e", 0.2716, 0.0666, 0.9603], ["C", "4e", 0.2986, 0.5583, 0.5565], ["C", "4e", 0.3398, 0.6975, 0.2312], ["C", "4e", 0.4002, 0.7204, 0.571], ["C", "4e", 0.4213, 0.6563, 0.1595], ["O", "4e", 0.0349, 0.1086, 0.1869], ["O", "4e", 0.1015, 0.1579, 0.5582], ["O", "4e", 0.1923, 0.5665, 0.4136], ["O", "4e", 0.3254, 0.21, 0.4303], ["N", "4e", 0.2426, 0.6451, 0.718], ["H", "4e", 0.3518, 0.6008, 0.301], ["H", "4e", 0.462, 0.7479, 0.014], ["H", "4e", 0.5002, 0.5316, 0.1727]], "relaxed_in": "r²SCAN+rVV10", "starting_structure": "a measured one from the Crystallography Open Database"}, "values": {"sites": {"Pb": {"Vzz_1e21_V_per_m2": 6.26, "asymmetry": 0.98}, "C1": {"Vzz_1e21_V_per_m2": 3.59, "asymmetry": 0.32}, "C2": {"Vzz_1e21_V_per_m2": 2.12, "asymmetry": 0.7}, "C3": {"Vzz_1e21_V_per_m2": 3.57, "asymmetry": 0.32}, "C4": {"Vzz_1e21_V_per_m2": 2.93, "asymmetry": 0.19}, "C5": {"Vzz_1e21_V_per_m2": 3.07, "asymmetry": 0.8}, "C6": {"Vzz_1e21_V_per_m2": 3.84, "asymmetry": 0.1}, "C7": {"Vzz_1e21_V_per_m2": 3.28, "asymmetry": 0.03}, "O1": {"Vzz_1e21_V_per_m2": -10.6, "asymmetry": 0.8, "isotope": "17O", "quadrupole_coupling_size_MHz": 6.58, "highest_NQR_line_MHz": 1.8}, "O2": {"Vzz_1e21_V_per_m2": -12.6, "asymmetry": 0.42, "isotope": "17O", "quadrupole_coupling_size_MHz": 7.79, "highest_NQR_line_MHz": 2.26}, "O3": {"Vzz_1e21_V_per_m2": -11.9, "asymmetry": 0.84, "isotope": "17O", "quadrupole_coupling_size_MHz": 7.34, "highest_NQR_line_MHz": 1.99}, "O4": {"Vzz_1e21_V_per_m2": -13.3, "asymmetry": 0.26, "isotope": "17O", "quadrupole_coupling_size_MHz": 8.24, "highest_NQR_line_MHz": 2.44}, "N": {"Vzz_1e21_V_per_m2": -7.85, "asymmetry": 0.25, "Vzz_axis": "at 58° to its shortest bond (to C)", "isotope": "14N", "quadrupole_coupling_size_MHz": 3.88, "highest_NQR_line_MHz": 3.15}, "H1": {"Vzz_1e21_V_per_m2": 2.79, "asymmetry": 0.07, "isotope": "2H", "quadrupole_coupling_size_MHz": 0.193, "highest_NQR_line_MHz": 0.148}, "H2": {"Vzz_1e21_V_per_m2": 2.85, "asymmetry": 0.04, "isotope": "2H", "quadrupole_coupling_size_MHz": 0.197, "highest_NQR_line_MHz": 0.15}, "H3": {"Vzz_1e21_V_per_m2": 2.87, "asymmetry": 0.05, "isotope": "2H", "quadrupole_coupling_size_MHz": 0.199, "highest_NQR_line_MHz": 0.151}}}, "ground_state": {"method": "r²SCAN+rVV10", "program": "dft", "energy_above_hull_meV_per_atom": 205, "magnetic_order": "none"}, "notes_on_the_results": {"notes": ["By Löwdin's projections, N's p orbital along the axis of Vzz holds 1.53 electrons, and the two across it 1.17 each on average. These counts move charge from anions to cations, so they compare only between sites with like neighbours, and to about 0.03 electron. In our tests such counts followed large changes of a gradient, but not always those of about 10%.", "Where the asymmetry is near 1, Vzz's sign and axis say little."]}, "run_times": {"this_property": ["r²SCAN+rVV10 single point with electric field gradients (64 atoms, 56 k-points): 30 s on 16 vCPUs (AMD EPYC).", "r²SCAN+rVV10 single point (64 atoms, 56 k-points): 42 s on 16 vCPUs (AMD EPYC).", "Together these used 19 vCPU-minutes."]}}